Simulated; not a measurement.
{"formula": "SnS2", "space_group": "P-3m1", "property": "effective masses", "method": {"name": "r²SCAN+rVV10 without spin–orbit coupling or phonons, as the bare bands' conductivity masses, averaged over each edge's carriers at 300 K", "program": "The DFT code and BoltzTraP2 26.3.1", "known_error": "In our tests against HSE06 with spin–orbit coupling, r²SCAN's mean masses were 8% off for the electrons of 12 semiconductors and 13% off for the holes of nine, which were mostly too light."}, "notes": ["A carrier's mass is the harmonic mean over directions.", "The distance to the next band is the least at one k-point, among the states within 0.1 eV of the edge.", "Coordinates of k are in the reciprocal axes of the conventional cell.", "The remaining notes are on the crystal's structure and ground state.", "The gap in r²SCAN+rVV10 is typically 20 to 30% too narrow, by our tests."], "structure": {"cell": {"a": 3.661, "c": 5.965}, "sites": [["Sn", "1a", 0, 0, 0], ["S", "2d", "1/3", "2/3", 0.2455]], "relaxed_in": "r²SCAN+rVV10", "starting_structure": "a calculated one from the Materials Project"}, "values": {"electron_mass_mₑ": 0.46, "electron_masses_by_direction_mₑ": {"in the ab plane": 0.37, "along c": 0.93}, "electron_density_of_states_mass_mₑ": 1.7, "effective_density_of_conduction_states_at_300_K_per_cm3": 5.7e+19, "conduction_bottom_at": "near k = (0, 0.47, 0.31)", "distance_to_the_next_conduction_band_eV": 3.21, "hole_mass_mₑ": 1.2, "hole_masses_by_direction_mₑ": {"in the ab plane": 3.6, "along c": 0.49}, "hole_density_of_states_mass_mₑ": 5.7, "effective_density_of_valence_states_at_300_K_per_cm3": 3.4e+20, "valence_top_at": "near k = (0.09, 0.09, 0)", "distance_to_the_next_valence_band_eV": 0.02}, "ground_state": {"method": "r²SCAN+rVV10", "program": "dft", "energy_above_hull_meV_per_atom": 0, "magnetic_order": "none"}, "run_times": {"this_property": ["r²SCAN+rVV10 single point with band energies, 6 runs (3 atoms, 196 k-points): from 5 s (bands at 94 k-points) to 10 s (bands at 320 k-points) on 4 vCPUs, summing to 42 s.", "BoltzTraP2, band interpolation and Boltzmann transport (3 atoms, 4 bands, 574 irreducible k-points): 13 s on 4 vCPUs (AMD EPYC).", "Together these used 3.7 vCPU-minutes."]}}